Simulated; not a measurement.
{"formula": "Ba3Pd4Zn4", "space_group": "I-43m", "property": "plasma frequency and Fermi velocity", "method": {"name": "r²SCAN", "program": "The DFT code and BoltzTraP2 26.3.1", "known_error": "In our tests on 28 metals, its plasma frequencies missed the measured ones by 13% in the median and were mostly too high, most of all in the magnets Fe and FeSn, at 1.7 and 2.6 times the measured."}, "notes": ["BoltzTraP2 interpolated the bands from 47 irreducible k-points. The sums over the Fermi surface are at 300 K, without spin–orbit coupling. The plasma frequency is Drude's, unscreened. All electrons are taken to have one mean free path λ, which isn't calculated. Correlations that make electrons heavier are left out."], "values": {"plasma_frequency_eV": 3.25, "rms_fermi_velocity_1e5_m_per_s": 3.89, "resistivity_times_mean_free_path_1e-16_ohm_m2": 20.1}, "structure": {"cell": {"a": 8.012}, "sites": [["Ba", "6b", 0, 0.5, 0.5], ["Pd", "8c", 0.1268, 0.1268, 0.1268], ["Zn", "8c", 0.3078, 0.3078, 0.3078]], "relaxed_in": "r²SCAN", "starting_structure": "a calculated one from the Alexandria database"}, "ground_state": {"method": "r²SCAN", "program": "dft", "energy_above_hull_meV_per_atom": 46, "magnetic_order": "none"}, "notes_on_the_results": {"notes": ["On their own k-mesh, these sums have 0.62 states per eV and atom at the Fermi level."]}, "run_times": {"this_property": ["r²SCAN single point with band energies, 2 runs (11 atoms, 6×6×6 k-mesh): 18 s (bands at 20 k-points) and 38 s (bands at 47 k-points) on 4 vCPUs (AMD EPYC).", "r²SCAN single point with band energies (11 atoms, 6×6×6 k-mesh, bands at 320 k-points): 40 s on 16 vCPUs (AMD EPYC).", "BoltzTraP2, band interpolation and Boltzmann transport, 2 runs (11 atoms, 5 bands): 4 s (20 irreducible k-points) and 5 s (47 irreducible k-points) on 4 vCPUs (AMD EPYC).", "Together these used 15 vCPU-minutes."]}}